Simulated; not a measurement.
{"material": "amorphous Hf₆₇Si₂₇Al₆ oxide", "nominal_atomic_percent": {"Al": 2.02, "Hf": 22.56, "O": 66.33, "Si": 9.09}, "how_its_cells_were_made": "The learned potential PET-MAD-S 1.6 cooled 6 melts of about 99 atoms (starting temperature 4100 to 4400 K) at 91 to 98 K/ps, with its pressure corrected to DFT's, to 45% of their starting temperature, and then to 300 K in a few ps. VASP, in r²SCAN+rVV10 without spin, then relaxed each glass's atoms and volume at 0 K. Springs kept the hot anions from pairing. So fast a quench leaves more disorder than a real glass has, and the composition may really crystallise or unmix.", "cell": "Number 6 of 6. One cell's values scatter about the glass's.", "atoms_in_the_cell": {"Al": 2, "Hf": 22, "O": 65, "Si": 9}, "structure": {"method": "A learned potential's quench, last relaxed in r²SCAN+rVV10 by our DFT code.", "cubic_cell_side_angstrom": 10.734, "positions_angstrom": {"Al": [[8.94, 0.75, 3.53], [9.63, 1.71, 9.01]], "Hf": [[5.74, 5.13, 6.57], [9.42, 5.28, 9.31], [3.79, 8.02, 3.33], [8.43, 8.41, 2.42], [0.97, 7.65, 4.55], [2.74, 9.35, 9.63], [5.95, 0.0, 2.72], [9.32, 9.02, 9.37], [0.44, 1.22, 1.61], [8.01, 2.68, 6.41], [1.19, 3.52, 9.72], [8.78, 7.08, 6.63], [6.89, 5.11, 1.27], [10.52, 10.6, 6.63], [4.04, 3.41, 0.35], [0.24, 4.5, 6.68], [3.29, 1.86, 4.74], [2.93, 9.62, 6.45], [2.71, 6.19, 8.42], [6.62, 2.92, 3.53], [0.66, 8.34, 1.33], [2.98, 1.69, 7.85]], "O": [[8.07, 1.91, 4.58], [4.48, 10.66, 5.3], [3.33, 7.31, 10.17], [9.64, 1.72, 7.08], [4.45, 10.73, 7.72], [1.53, 3.08, 7.67], [6.8, 3.95, 5.25], [7.34, 1.36, 2.33], [10.54, 6.46, 5.71], [4.19, 1.48, 1.24], [2.05, 0.82, 6.0], [10.06, 0.02, 8.85], [4.66, 9.74, 10.32], [6.6, 1.31, 6.7], [9.89, 10.57, 2.1], [2.9, 8.21, 7.93], [4.46, 6.97, 1.81], [5.71, 8.63, 3.87], [6.84, 6.68, 6.65], [4.07, 2.56, 6.43], [7.41, 9.56, 9.54], [1.92, 8.67, 2.9], [8.16, 7.86, 4.75], [5.51, 2.82, 9.95], [0.05, 1.89, 10.54], [0.67, 5.54, 8.52], [2.84, 2.22, 9.8], [6.53, 9.5, 6.3], [7.94, 1.93, 9.34], [7.52, 6.75, 2.06], [0.01, 4.84, 2.87], [5.07, 1.68, 3.72], [2.13, 5.44, 6.35], [8.9, 7.1, 8.8], [1.02, 9.11, 5.92], [4.05, 9.94, 2.43], [10.26, 7.88, 3.08], [5.56, 3.87, 2.06], [7.62, 10.06, 3.78], [9.92, 0.07, 4.85], [9.41, 8.95, 7.2], [6.81, 3.79, 7.85], [6.74, 9.49, 1.31], [1.32, 6.5, 1.29], [1.83, 3.68, 1.25], [2.17, 1.1, 2.88], [9.4, 8.35, 0.65], [0.85, 8.63, 10.04], [9.06, 5.07, 7.24], [6.0, 7.54, 10.44], [8.21, 4.13, 2.73], [7.71, 4.42, 10.25], [10.07, 3.45, 8.74], [3.19, 8.11, 5.21], [2.8, 4.74, 9.89], [2.32, 6.24, 3.83], [4.49, 5.41, 5.0], [2.0, 10.48, 0.76], [9.83, 3.8, 5.08], [10.06, 2.28, 2.91], [4.41, 5.54, 7.94], [5.13, 5.26, 0.1], [1.98, 10.62, 8.26], [2.49, 3.66, 4.44], [10.53, 4.77, 0.22]], "Si": [[0.84, 4.98, 1.49], [6.94, 3.16, 9.35], [4.64, 6.81, 0.23], [6.18, 9.17, 10.5], [9.67, 3.79, 3.46], [6.95, 8.91, 4.87], [5.58, 0.1, 6.54], [2.91, 5.16, 4.91], [3.15, 0.39, 1.77]]}}, "density": {"method": "The volume that VASP's r²SCAN+rVV10 gave after the learned potential's quench.", "known_error": "It was 4% from the measured density (root mean square) in 45 oxide glasses and dense films.", "g_per_cm3": 7.08}, "thermal_conductivity": {"method": "Calculated by the harmonic theory of Allen and Feldman, in r²SCAN+rVV10 without spin, by our plane-wave PAW DFT code. That relaxed the cell's atoms again at its volume, to 0.003 eV/Å, and found its force constants by perturbation theory, at 500 eV and Γ. They were interpolated to 4×4×4 wavevectors, with the long-ranged forces of the Born charges. A mode's diffusivity sums its couplings to the others by the heat flux, and we gave that sum's delta function a Gaussian's standard deviation of 1.3 meV, which is four spacings of the lower half of the modes. The modes have Bose–Einstein statistics, and the structure is frozen at every temperature. Anharmonicity, the long free paths of sound waves, any electrons' heat and a film's interfaces are left out.", "known_error": "It usually reads low, and it failed its check on films. For about 55 bulk oxide glasses at room temperature, it gave a median 0.8 of the measured value, and 0.65 to 1.1 for eight in ten. About a quarter of those were measured as diffusivities, which we multiplied by our own heat capacities. For 19 oxide and nitride films the median was 0.8 too, but that range was 0.5 to 1.6, and it predicted the changes between one laboratory's films no better than assuming none. In–Zn and In–Ga–Zn oxides read 0.45 to 0.75, and no oxide of Hf or Zr could be checked. Other temperatures are nearly unchecked, and the cold values can be much lower still, as Si₃N₄'s was at 100 K.", "cautions": ["Some of these results are doubtful; see the notes after them."], "at_300_k_w_per_m_k": 0.702, "along_x_y_and_z_at_300_k_w_per_m_k": [0.7, 0.728, 0.678], "by_temperature_w_per_m_k": {"100 K": 0.352, "150 K": 0.48, "200 K": 0.577, "250 K": 0.649, "300 K": 0.702, "400 K": 0.772, "500 K": 0.814, "600 K": 0.839}, "notes_on_the_results": {"cautions": ["In this cell, some interpolated modes away from Γ are imaginary, and are left out."]}}, "dielectric_response": {"method": "Perturbation theory in r²SCAN+rVV10 by our DFT code, on a shifted 2×2×2 mesh, with the ions' part from the harmonic modes at Γ. One soft mode can dominate that part in a cell.", "known_error": "These weren't themselves checked against measurements. In 356 oxide cells both constants were a median 2% above those of a method in VASP, whose static constant erred by about 25% against measured oxides. That one was 1.6 to 1.8 times too high for five of nine films with much La or Zr, and only 0.4 to 0.6 of the four highest measured constants, those of Nb₂O₅, SrTa₂O₆, LaLuO₃ and a bismuth borate.", "electronic_dielectric_constant": 3.63, "static_dielectric_constant": 13.7, "mean_born_charges_e": {"Al": 3.2, "Hf": 4.8, "O": -2.21, "Si": 3.5}}, "run_times": ["r²SCAN+rVV10 relaxation, perturbation theory with a field and Allen–Feldman sums in our DFT code (98 atoms): 688 s on 16 vCPUs (Intel Xeon)."]}